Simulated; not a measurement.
{"formula": "YbSbI6", "space_group": "C2", "property": "band gap", "method": {"name": "HSE06, without phonons or spin–orbit coupling", "program": "dft", "known_error": "We have no test on such magnets, and in our tests on 44 magnetic insulators of 3d metals HSE06 missed the measured gap by 0.7 eV on average."}, "notes": ["Whether the gap is direct is judged in the zone of the magnetic cell, which is twice as large as the crystal's primitive cell and folds its bands.", "Spin–orbit coupling, which is left out, may narrow this gap.", "In our tests on 207 iodides, it took 0.2 eV off the gap in the median, and up to 0.5.", "HSE06 with spin–orbit coupling isn't set up here for magnets.", "The remaining notes are on the crystal's structure and ground state.", "r²SCAN binds trivalent Yb too weakly, by about 0.6 eV for each Yb atom beyond its usual error, and divalent YbCl₂ by 0.4, in our tests against measurement. It also puts Yb's filled 4f levels too high, which narrows the gap of a compound of divalent Yb or closes it.", "r²SCAN+rVV10 can give a metal moments that are too large, or that the real one lacks, and can choose the wrong order."], "caution": "The crystal's structure or ground state is in some doubt; see the notes after the results.", "structure": {"cell": {"a": 7.411, "b": 12.908, "c": 7.34, "beta": 110.04}, "sites": [["Yb", "2a", 0, 0, 0], ["Sb", "2a", 0, 0.3324, 0], ["I", "4c", 0.2453, 0.1671, 0.2557], ["I", "4c", 0.2469, 0.3347, 0.7501], ["I", "4c", 0.2459, 0.9958, 0.7467]], "relaxed_in": "r²SCAN+rVV10", "starting_structure": "a guess, made by putting other elements into another crystal's structure, and relaxing or resizing it with learned potentials"}, "values": {"band_gap_eV": 0.89, "gap_type": "direct", "least_direct_gap_eV": 0.89, "band_gap_with_spin_orbit_eV": null, "sizes_of_the_largest_moments_within_atomic_spheres_μB": {"Yb": 0.96}}, "ground_state": {"method": "r²SCAN+rVV10", "program": "dft", "energy_above_hull_meV_per_atom": 1, "band_gap_eV": 0.0, "band_gap_with_spin_orbit_eV": 0.0, "magnetic_order": "antiferromagnetic", "kind_of_order_is_decided_in_this_method": false}, "notes_on_the_results": {"notes": ["The structure was relaxed as a metal's, since r²SCAN+rVV10 leaves it no gap.", "The remaining notes are on the crystal's structure and ground state.", "The magnetic order is undecided, since the lowest states are too close to rank with confidence.", "With an open 4f shell on Yb, the crystal may really have a gap: in our tests r²SCAN left none in NaYbS₂, to which HSE06 gave 2.2 eV.", "Spin–orbit coupling takes the ground state's density of states at the Fermi level from 0.88 to 1.05 per eV per atom. So large a change may come from a sharp peak, and is then unreliable."]}, "run_times": {"this_property": ["HSE06 single point with band energies, 3 runs (16 atoms, 18 k-points, spin-polarised): from 73 min (bands at 11 k-points) to 88 min (bands at 15 k-points) on 32 vCPUs (Intel Xeon), summing to 4.0 h."]}}